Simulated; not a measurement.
{"formula": "MnCrN2", "space_group": "I-42d", "property": "Bader charges", "method": {"name": "r²SCAN, with Bader's analysis of the density", "program": "our DFT code", "known_error": "In our tests on over 100 crystals, our DFT code's and VASP's mean charges of an element differed by 0.01 e in the median, and by about 0.3 e at most, in perchlorates, where our DFT code's match a calculation with all the electrons."}, "notes": ["Sites are numbered by element in the order of the structure's list, and are given only where an element's atoms differ by 0.05 e or more.", "A range is over the atoms of one site, which the magnetic order or its distortion makes unlike.", "A Bader charge is not an oxidation state: in a salt it's usually smaller, and in an alloy it also counts how the atoms share the space.", "Our own script averages the atoms' charges, and gives any maximum of the density on a bond between two like atoms of a non-metal or metalloid to those atoms.", "Electrons between the atoms, as in an electride, count as an atom's unless the density has a maximum there.", "The remaining notes are on the crystal's structure and ground state.", "r²SCAN can give a metal moments that are too large, or that the real one lacks, and can choose the wrong order."], "structure": {"cell": {"a": 4.474, "c": 8.836}, "sites": [["Mn", "4a", 0, 0, 0], ["Cr", "4b", 0, 0, 0.5], ["N", "8d", 0.2761, 0.25, 0.125]], "relaxed_in": "r²SCAN", "starting_structure": "a calculated one from the Alexandria database"}, "values": {"mean_charges_e": {"Mn": 1.33, "Cr": 1.63, "N": -1.48}, "charges_of_unlike_sites_e": {"Mn": {"from": 1.3, "to": 1.37}}, "mean_basin_volumes_Å3": {"Mn": 10.4, "Cr": 8.6, "N": 12.6}}, "ground_state": {"method": "r²SCAN", "program": "our DFT code", "energy_above_hull_meV_per_atom": 98, "magnetic_order": "ferrimagnetic"}, "run_times": {"this_property": ["Our DFT code, r²SCAN single point with Bader charges (8 atoms, 972 k-points, spin-polarised): 66 s on 16 vCPUs (Intel Xeon)."]}}